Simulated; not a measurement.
{"formula": "Y3ScS6", "space_group": "P2_1/m", "property": "Seebeck coefficient against doping and temperature", "of": {"carriers": "electrons"}, "method": {"name": "Boltzmann equation at a constant relaxation time, on HSE06's bands with spin–orbit coupling, as our own script fitted them to its levels and r²SCAN's", "program": "The DFT code and BoltzTraP2 26.3.1", "known_error": "In our only tests with gaps over 1 eV in r²SCAN, on three oxides and TiCoSb, whose gaps reach 2.2 eV, it fell short of all 14 measured coefficients, typically by a third. Our checks add no k-points between the lines that a note describes, so a value can occasionally be off by several times what they show, above all where many bands cross near an edge, as in a supercell."}, "notes": ["Each mass is that of one parabolic band with as many electrons and the same conductivity or Seebeck coefficient.", "The values without an axis are for grains of all orientations side by side. In so low a symmetry the axes are the conductivity's principal ones, which are found anew at each doping and temperature.", "While one sign of carrier conducts, the coefficient depends on how the relaxation time changes with energy, and not on its length. The second set of values has scattering in proportion to the density of states, which in doped crystals missed measurements by more, nearly always falling short, and sometimes had the wrong sign.", "The highest power factor is sought among the dopings of 10¹⁷ to 10²¹ per cm³ that give the coefficient the carriers' own sign, and leave the Fermi level within 0.5 eV of the gap.", "Doping only moves the Fermi level in the static crystal's bands, which is crude at 10²¹ per cm³. Phonon drag and polarons are left out, and whether the crystal can be so doped or so heated isn't calculated.", "The remaining notes are on the crystal's structure and ground state.", "The gap in r²SCAN is typically 20 to 30% too narrow, by our tests."], "structure": {"cell": {"a": 10.799, "b": 3.874, "c": 11.169, "beta": 108.26}, "sites": [["Y", "2e", 0.0471, 0.25, 0.1974], ["Y", "2e", 0.4388, 0.25, 0.3343], ["Y", "2e", 0.6845, 0.25, 0.0089], ["Sc", "2e", 0.1538, 0.25, 0.5825], ["S", "2e", 0.1107, 0.25, 0.9585], ["S", "2e", 0.3858, 0.25, 0.56], ["S", "2e", 0.4787, 0.25, 0.1131], ["S", "2e", 0.7447, 0.25, 0.7752], ["S", "2e", 0.8099, 0.25, 0.2633], ["S", "2e", 0.92, 0.25, 0.5908]], "relaxed_in": "r²SCAN", "starting_structure": "a guess, made by putting other elements into another crystal's structure, and relaxing or resizing it with learned potentials"}, "values": {"net_doping_per_cm3": [1e+18, 1e+19, 1e+20, 1e+21], "seebeck_coefficient_microvolt_per_K": {"300 K": [-479, -283, -110, -17], "600 K": [-562, -364, -174, -36], "900 K": [-605, -407, -212, -54]}, "seebeck_coefficient_with_scattering_by_density_of_states_microvolt_per_K": {"300 K": [-437, -243, -76, -12], "600 K": [-521, -324, -141, -24], "900 K": [-571, -374, -184, -38]}, "seebeck_coefficient_by_axis_microvolt_per_K": {"best conducting": {"300 K": [-479, -283, -112, -17], "600 K": [-567, -369, -181, -37], "900 K": [-614, -416, -222, -56]}, "second": {"300 K": [-476, -281, -109, -18], "600 K": [-557, -359, -169, -26], "900 K": [-595, -397, -200, -39]}, "third": {"300 K": [-486, -289, -102, -29], "600 K": [-546, -347, -147, -54], "900 K": [-576, -378, -178, -77]}}, "conductivity_over_relaxation_time_1e18_per_ohm_m_s": {"300 K": [0.038, 0.38, 3.6, 23], "600 K": [0.035, 0.35, 3.4, 23], "900 K": [0.033, 0.32, 3.1, 23]}, "conductivity_over_relaxation_time_by_axis_1e18_per_ohm_m_s": {"best conducting": {"300 K": [0.068, 0.68, 6.6, 53], "600 K": [0.065, 0.65, 6.3, 53], "900 K": [0.062, 0.62, 6.1, 52]}, "second": {"300 K": [0.031, 0.31, 2.9, 12], "600 K": [0.028, 0.28, 2.7, 13], "900 K": [0.025, 0.25, 2.4, 13]}, "third": {"300 K": [0.014, 0.14, 1.4, 2.9], "600 K": [0.013, 0.12, 1.1, 3.5], "900 K": [0.01, 0.1, 0.93, 4.1]}}, "undoped_seebeck_coefficient_microvolt_per_K": {"900 K": -95}, "undoped_seebeck_coefficient_with_scattering_by_density_of_states_microvolt_per_K": {"900 K": -231}, "undoped_seebeck_coefficient_by_axis_microvolt_per_K": {"best conducting": {"900 K": -633}, "second": {"900 K": 486}, "third": {"900 K": -20}}, "undoped_conductivity_over_relaxation_time_1e18_per_ohm_m_s": {"900 K": 5.7e-05}, "undoped_conductivity_over_relaxation_time_by_axis_1e18_per_ohm_m_s": {"best conducting": {"900 K": 7.7e-05}, "second": {"900 K": 6.8e-05}, "third": {"900 K": 2.6e-05}}, "undoped_carriers_of_each_sign_per_cm3": {"900 K": 950000000000000.0}, "fermi_level_above_the_conduction_band_bottom_eV": {"300 K": [-0.08, -0.02, 0.08, 0.41], "600 K": [-0.22, -0.09, 0.05, 0.41], "900 K": [-0.37, -0.19, 0.01, 0.4]}, "conductivity_mass_in_electron_masses": {"300 K": [0.75, 0.75, 0.78, 1.2], "600 K": [0.8, 0.8, 0.83, 1.2], "900 K": [0.87, 0.87, 0.9, 1.2]}, "seebeck_mass_in_electron_masses": {"300 K": [0.89, 0.89, 0.87, 0.58], "600 K": [0.85, 0.85, 0.82, 0.59], "900 K": [0.79, 0.79, 0.77, 0.61]}, "highest_power_factor_over_relaxation_time_1e10_W_per_m_K2_s": {"300 K": 4.6, "600 K": 10, "900 K": 15}, "doping_at_that_power_factor_per_cm3": {"300 K": 6e+19, "600 K": 1e+20, "900 K": 2e+20}, "seebeck_coefficient_at_that_power_factor_microvolt_per_K": {"300 K": -140, "600 K": -160, "900 K": -169}, "gap_of_these_bands_eV": 1.84}, "ground_state": {"method": "r²SCAN", "program": "dft", "energy_above_hull_meV_per_atom": 12, "magnetic_order": "none"}, "notes_on_the_results": {"notes": ["The bands are r²SCAN's, corrected by a fit to HSE06's own levels at 36 k-points. Near the edges the fit misses a point that is left out of it by about 4 meV, on average.", "The bands have a gap of 1.84 eV, against a gap of 1.32 eV in r²SCAN with spin–orbit coupling.", "Within 0.3 eV of their bottom, the conduction bands have minima at Γ (one valley).", "The sums count the calculated bands' states within 1.2 eV of the band edges, with BoltzTraP2's limit on the Fermi function's argument (fd._FD_XMAX) set to 60. For the second set, our script finds the mean squared velocity at each energy in bins of 0.005 meV, on up to eight randomly shifted k-meshes.", "BoltzTraP2 interpolated the bands from 419 k-points that symmetry leaves distinct, and misses further points near the edges by about 1 meV. The crystal's lattice planes lie up to 10.6 Å apart, so each k-point near a band edge was put on a line of 12 across the zone, at right angles to those planes. As a check, the sums were repeated with lines of half as many, and with a Fourier series that is smoother from one line to the next, each time with other random shifts. That changes the given tables of Seebeck coefficients and conductivities by 3% or less, with a coefficient's size taken as at least 86 μV/K and at most 500.", "The undoped values hang on the gap, and the coefficient above all on the assumption that electrons and holes have the same relaxation time. At 900 K they hold only for a perfect crystal, since a real one's defects can outnumber so few carriers. At 300 and 600 K so few carriers cross the gap that they aren't given."]}, "run_times": {"this_property": ["r²SCAN+SOC single point with band energies, 5 runs (20 atoms, 24 k-points): from 34 s (bands at 6 k-points) to 96 s (bands at 85 k-points) on 16 vCPUs (Intel Xeon), summing to 4.6 min.", "Gaussian-process model of a hybrid's correction to the bands, 3 runs: 2 s each on 4 vCPUs (AMD EPYC), summing to 6 s.", "HSE06+SOC single point with band energies, 4 runs (20 atoms, 15 k-points, light settings): from 61 s to 2.4 min (both of those: bands at 9 k-points) on 32 vCPUs, summing to 7.5 min.", "r²SCAN+SOC single point with band energies, 3 runs (20 atoms, 24 k-points): from 97 s (bands at 83 k-points) to 4.0 min (bands at 82 k-points) on 16 vCPUs (Intel Xeon), summing to 7.5 min.", "BoltzTraP2, band interpolation and Boltzmann transport, 3 runs (20 atoms, 12 bands): from 12 s to 15 s (both of those: 419 irreducible k-points) on 4 vCPUs (AMD EPYC), summing to 41 s.", "BoltzTraP2, band interpolation and search for valleys (20 atoms, 12 bands, 177 irreducible k-points): 4 s on 4 vCPUs (AMD EPYC).", "Together these used 7.3 vCPU-hours."]}}